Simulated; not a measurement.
{"step": "Ir(CH2CHCH)(CO)3* → Ir(CO)3* + CH2CHCH*", "face": "IrSi(011)", "about": "Part of a network of reactions for the thermal atomic layer deposition of IrSi on itself. The slab was cut from the crystal at rev-vdW-DF2's lattice (a = 5.556, b = 3.295, c = 6.265 Å), and is 7.4 Å thick, with its lowest 50% of atoms held and Si outermost. In rev-vdW-DF2 it had the lowest surface energy, by only 1 to 3%, of 38 endings of 9 low-index faces that aren't polar, each in its smallest cell, at chemical potentials midway between those of the film's equilibria with its two neighbouring solids. In rev-vdW-DF2's tests of this slab with Cl, CO and an adatom, a finer k-mesh than the energies' moved an energy of adsorption by up to 0.03 eV (1.6%), and more held layers by 0.07 eV (4.1%), where the percentages are of those energies' mean size.", "method": "Plane-wave PAW DFT in our DFT code. rev-vdW-DF2 made the structures and vibrations, from starts that learned potentials proposed, and r²SCAN+rVV10, optB88-vdW and RPBE are single points on those structures. optB88-vdW is close kin to rev-vdW-DF2, so their agreement shows little, and RPBE has no dispersion, so it binds large fragments too weakly. A star marks what is adsorbed. Each fragment is alone in its cell on a clean face, where a film that grows is crowded and rough. Energies are electronic, with no zero-point energy unless they say so. The slab is Ir48Si48, with its lowest 48 atoms held, in a cell of 1.57 nm² by 25 Å, with a dipole correction. Its k-mesh is 2×2 shifted for structures and 2×2 shifted for energies, which are extrapolated from a Gaussian smearing of 0.2 eV. Each energy had a search for lower electronic states. rev-vdW-DF2's also tested for a magnet, and the other methods have spin only where it found one. Wavenumbers are with the slab held still, so by the reduced mass the stretch of a bond to one of its atoms is too low, by up to about half where that atom is much the lighter. Reactants and products are each at their lowest found, and apart, from runs that aren't among those timed here. Atoms count as bonded within 1.22 times the sum of their covalent radii plus 0.1 Å, and hollows of different stacking aren't told apart.", "search": "The learned potential PET-MAD began 32 scans, and refined the lowest, which it also tried at 24 other places. Another learned potential climbed from 32 copies of the lowest tops. DFT tried 4 of the lowest paths, and a lower one may exist. Moves between sites and conformers are taken to be faster than the step. One calculator jumped between all these structures, which is the likely cause of any warning on its trajectory's energy.", "known_errors": ["Against 15 barriers of small molecules on Ru, Rh, Ir and NiAl, derived from measurements (three are those of functionals that match molecular beams, one of them RPBE), the mean absolute error was 0.41 eV (46% of the mean size) in rev-vdW-DF2, 0.50 (55%) in r²SCAN+rVV10, 0.35 (39%) in optB88-vdW and 0.16 (18%) in RPBE. On average rev-vdW-DF2 put the 7 from the gas 0.56 eV (77%) too low, the 5 splittings on the surface 0.29 eV (31%) too low and the 3 recombinations 0.28 eV (22%) too high. In rev-vdW-DF2, 29 differences between them of over 0.2 eV (0.87 on average) were 58% off, and 86% had the right sign. So rev-vdW-DF2 missed our pass mark (0.2 eV and 25%, with differences under 50% off and 85% right in sign). RPBE met it. Trends between faces are barely tested. No measured case had a halogen, a precursor or a large ligand, or was on Mo or a silicide.", "In all 26 whole reactions that were checked against tabulated enthalpies (of metal halides, carbonyls and RuO₄), all four methods put the way from the gaseous precursor to the film too far uphill, by a mean 1.6 to 1.9 eV a molecule (47% to 57% of the mean size). Their spread doesn't show this error, and how it's shared among the steps is unknown.", "A random 162 steps were searched again on PET-MAD alone, about three times as hard and from another seed. In rev-vdW-DF2 its top was over 0.1 eV lower (about 14% of a typical barrier) in 24, and that much higher in 11. Only 10 of the lower ones were converged saddles that lead to the products, and those were at most 0.5 eV lower.", "As a test of the program alone, VASP made r²SCAN+rVV10 single points on the same structures for 1099 steps of smaller fragments without spin. Its barriers differed from our DFT code's by a mean 0.004 eV (0.6% of their mean size), and by at most 0.03."], "outcome": "The top is a saddle that was converged on DFT's forces, with a negative curvature along its mode. DFT relaxations from its two sides gave the structures before and after it. Those could stop at 0.05 eV/Å, so either may be a shelf and no true minimum.", "reaction_energy_eV": {"rev-vdW-DF2": -1.24, "r²SCAN+rVV10": -1.56, "optB88-vdW": -1.12, "RPBE": -1.28, "range": "0.44 eV, 34% of their mean size (0.44 eV without RPBE)", "signs": "agree"}, "in_rev-vdW-DF2": {"apart": {"Ir(CH2CHCH)(CO)3*": "Ir to 3 Ir; C to 1 Si (×2); C to 1 Ir (×2)", "Ir(CO)3*": "Ir to 4 Ir and 2 Si; C to 1 Ir (×2); O to 1 Si", "CH2CHCH*": "C to 1 Ir and 1 Si; C to 1 Ir; C to 1 Si"}, "along_the_path": {"before": {"eV_against_the_top_on_the_structures_mesh": -0.35, "parting_Ir1–C2_Å": 2.14, "bonded": "Ir to 2 Ir and 1 Si; C to 1 Ir (×2); C to 1 Si; C to 1 Ir and 1 Si (×2); O to 1 Si (×2)"}, "top": {"eV_against_the_top_on_the_structures_mesh": 0.0, "parting_Ir1–C2_Å": 2.35, "bonded": "Ir to 2 Ir and 1 Si; C to 1 Ir; C to 1 Si; C to 1 Ir and 1 Si (×2); O to 1 Si (×2)"}, "after": {"eV_against_the_top_on_the_structures_mesh": -0.84, "parting_Ir1–C2_Å": 3.64, "bonded": "Ir to 2 Ir and 1 Si; C to 1 Ir and 1 Si (×3); C to 1 Si; O to 1 Si (×2)"}}, "at_the_top": {"bonds_to_the_slab_Å": {"Ir1–Si(s)": [2.63], "Ir1–Ir(s)": [2.84, 2.89], "C2–Ir(s)": [2.28], "C6–Si(s)": [1.92], "C9–Ir(s)": [1.96], "C9–Si(s)": [2.32], "O10–Si(s)": [1.86], "C11–Ir(s)": [2.04], "C11–Si(s)": [2.34], "O12–Si(s)": [1.91]}, "own_bonds_Å": {"Ir1–C2": 2.35, "C2–C4": 1.38, "C4–C6": 1.49, "Ir1–C9": 2.01, "C9–O10": 1.28, "Ir1–C11": 1.94, "C11–O12": 1.26, "Ir1–C13": 1.85, "C13–O14": 1.16}, "bader_charge_e": -1.87, "bader_charges_e": {"Ir1": 0.5, "C2": -0.27, "C4": -0.03, "C6": -0.62, "C9": 0.49, "O10": -1.26, "C11": 0.55, "O12": -1.25, "C13": 0.96, "O14": -1.09}, "work_function_eV": {"clean": 4.95, "with_it": 4.94}, "d_band_centre_of_the_bonded_atoms_when_clean_eV": -2.12, "largest_move_of_a_slab_atom_Å": 0.33, "wavenumbers_cm-1": "345i 50 63 82 102 114 147 170 182 195 260 312 325 375 414 427 436 471 482 512 517 531 571 653 692 734 751 917 998 1038 1089 1179 1234 1333 1368 1399 1414 2010 2929 2957 2997 3024", "structure_Å": "Ir1 0.00 0.00 1.58; C2 2.05 1.15 1.57; H3 1.85 2.19 1.85; C4 3.05 0.54 2.31; H5 3.57 1.15 3.06; C6 3.56 -0.84 2.12; H7 2.92 -1.59 2.62; H8 4.57 -0.96 2.55; C9 0.73 -1.85 1.28; O10 0.67 -3.02 1.79; C11 -1.82 -0.62 1.28; O12 -2.97 -0.71 1.80; C13 -0.05 0.42 3.38; O14 -0.09 0.66 4.51; Ir(s) 1.17 -1.50 -0.60; Ir(s) -1.52 -0.61 -0.74; Si(s) -1.23 1.85 0.17; Ir(s) 2.63 0.99 -0.63; Si(s) 3.56 -1.17 0.23; Si(s) 0.94 -3.86 0.15; Si(s) -3.83 -0.74 0.09"}}, "run_times": ["a search for a fragment's poses with the learned potential PET-MAD (110 atoms): 864 s on 16 vCPUs (AMD EPYC).", "a search for a step's saddles with the learned potential PET-MAD (110 atoms): 1,330 s on 16 vCPUs (AMD EPYC).", "rev-vdW-DF2 search for a saddle and its ends in our DFT code, with the learned potential PET-MAD choosing the steps, 2 runs (110 atoms): 722 to 4,140 s each on 16 vCPUs (AMD EPYC).", "rev-vdW-DF2 relaxation of a slab in our DFT code (96 atoms): 55 s on 16 vCPUs (AMD EPYC).", "rev-vdW-DF2 single point on a slab in our DFT code, with a search for lower electronic states, 3 runs (96 to 110 atoms): 29 to 485 s each on 16 vCPUs (AMD EPYC, Intel Xeon).", "r²SCAN+rVV10 single point on a slab in our DFT code, with a search for lower electronic states, 2 runs (96 to 110 atoms): 116 to 215 s each on 16 vCPUs (AMD EPYC).", "optB88-vdW single point on a slab in our DFT code, with a search for lower electronic states, 2 runs (96 to 110 atoms): 31 to 71 s each on 16 vCPUs (AMD EPYC, Intel Xeon).", "RPBE single point on a slab in our DFT code, with a search for lower electronic states, 2 runs (96 to 110 atoms): 21 to 117 s each on 16 vCPUs (AMD EPYC, Intel Xeon).", "searches for saddles and their ends with a learned potential, and not DFT (110 atoms): 10 s on one shared H100.", "rev-vdW-DF2 force constants of an adsorbate by finite differences in our DFT code, 3 runs (110 atoms): 1,005 to 3,008 s each on 16 vCPUs (AMD EPYC, Intel Xeon)."]}